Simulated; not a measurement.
{"formula": "ScMnCoB2", "space_group": "I-4m2", "property": "altermagnetism and spin splitting", "method": {"name": "r²SCAN", "program": "dft", "known_error": "Its classing of a given order agreed with a second analysis for all 137 antiferromagnets in our tests, so it is as sure as the calculated order and structure."}, "notes": ["In the calculated order, spins are parallel out to 3.42 Å, and opposed in all of the Co–Mn pairs at 4.52 Å and in none of the Co–Co pairs at 4.83 Å. The real crystal's pattern can be another.", "The remaining notes are on the crystal's structure and ground state.", "r²SCAN puts the magnetic metals Cr, Fe and Co too low in energy beside many of their compounds, so one that has been made can seem unstable, most of all where that element is among its competing phases.", "r²SCAN can give a metal moments that are too large, or that the real one lacks, and can choose the wrong order."], "values": {"is_altermagnet": false, "largest_spin_moment_within_a_sphere_μB": 2.4}, "structure": {"cell": {"a": 3.416, "c": 9.039}, "sites": [["Sc", "2a", 0, 0, 0], ["Mn", "2c", 0, 0.5, 0.25], ["Co", "2d", 0, 0.5, 0.75], ["B", "4e", 0, 0, 0.3987]], "relaxed_in": "r²SCAN", "starting_structure": "a calculated one from the Alexandria database"}, "ground_state": {"method": "r²SCAN", "program": "dft", "energy_above_hull_meV_per_atom": 91, "magnetic_order": "antiferromagnetic"}, "notes_on_the_results": {"notes": ["It isn't an altermagnet, since a translation takes one spin's atoms to the other's, which makes the two spins' bands the same at every k-point. None of the orders that were searched is one."]}}